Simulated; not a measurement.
{"formula": "K2As2Se3S", "space_group": "P1", "property": "effective masses", "method": {"name": "r²SCAN+rVV10 without spin–orbit coupling or phonons, as the bare bands' conductivity masses, averaged over each edge's carriers at 300 K", "program": "The DFT code and BoltzTraP2 26.3.1", "known_error": "In our tests against HSE06 with spin–orbit coupling, r²SCAN's mean masses were 8% off for the electrons of 12 semiconductors and 13% off for the holes of nine, which were mostly too light."}, "notes": ["A carrier's mass is the harmonic mean over directions.", "The distance to the next band is the least at one k-point, among the states within 0.1 eV of the edge.", "Coordinates of k are in the reciprocal axes of the conventional cell.", "The remaining notes are on the crystal's structure and ground state.", "The gap in r²SCAN+rVV10 is typically 20 to 30% too narrow, by our tests."], "caution": "Some of these results are doubtful; see the notes after them.", "values": {"electron_mass_mₑ": 0.73, "electron_masses_by_direction_mₑ": {"at 10° from a": 0.3, "at 14° from b": 1.7, "at 16° from the normal to the ab plane": 5.2}, "electron_density_of_states_mass_mₑ": 1.9, "effective_density_of_conduction_states_at_300_K_per_cm3": 6.5e+19, "conduction_bottom_at": "near k = (0.48, −0.54, 0.37)", "distance_to_the_next_conduction_band_eV": 0.4, "hole_mass_mₑ": 2.5, "hole_masses_by_direction_mₑ": {"at 18° from c": 1.2, "at 13° from a": 3.3, "at 14° from the normal to the ac plane": 14}, "hole_density_of_states_mass_mₑ": 6.0, "effective_density_of_valence_states_at_300_K_per_cm3": 3.7e+20, "valence_top_at": "near k = (0.05, 0.34, −0.22)", "distance_to_the_next_valence_band_eV": 0.17}, "structure": {"cell": {"a": 6.261, "b": 6.508, "c": 6.777, "alpha": 114.98, "beta": 101.86, "gamma": 97.65}, "sites": [["K", "1a", 0, 0, 0], ["K", "1a", 0.3648, 0.7229, 0.4339], ["As", "1a", 0.6141, 0.4465, -0.039], ["As", "1a", 0.7888, 0.3263, 0.4605], ["Se", "1a", 0.4254, 0.2761, 0.5396], ["Se", "1a", 0.5134, 0.1013, -0.0042], ["Se", "1a", 0.9811, 0.4596, 0.9047], ["S", "1a", 0.8615, 0.6683, 0.4709]], "relaxed_in": "r²SCAN+rVV10", "starting_structure": "a calculated one from the Open Quantum Materials Database"}, "ground_state": {"method": "r²SCAN+rVV10", "program": "dft", "energy_above_hull_meV_per_atom": 27, "magnetic_order": "none"}, "notes_on_the_results": {"notes": ["A check of the slopes at some points suggests that the interpolation makes the holes about 11% too heavy.", "The remaining notes are on the crystal's structure and ground state.", "The crystal's relaxation moved far from the starting structure."]}, "run_times": {"this_property": ["r²SCAN+rVV10 single point with band energies, 5 runs (8 atoms, 48 k-points): from 21 s (bands at 128 k-points) to 37 s (bands at 289 k-points) on 16 vCPUs (Intel Xeon), summing to 2.5 min.", "r²SCAN+rVV10 single point with band energies (8 atoms, 48 k-points, bands at 2 k-points): 18 s on 4 vCPUs (Intel Xeon).", "BoltzTraP2, band interpolation and Boltzmann transport (8 atoms, 4 bands, 628 irreducible k-points): 12 s on 4 vCPUs (AMD EPYC).", "Together these used 41 vCPU-minutes."]}}